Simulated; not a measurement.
{"title": "Si in place of Ga, by its depth in GaN(10-10)", "sort": "surface segregation", "process": "epitaxy on GaN from the vapour, or its doping, pretreatment or contamination", "equation": "Si (deep) + Ga (shallow) → Si (shallow) + Ga (deep)", "surface": "GaN(10-10): the unreconstructed m-plane. It is clean.", "series": [{"series": "surface segregation, as the dopant changes (its sublattice: cation sites; crystal: GaN; face: (10-10); cover: none)", "what_changes": "the dopant", "here": "Si"}, {"series": "surface segregation, as the face changes (dopant: Si; its sublattice: cation sites; crystal: GaN; cover: none)", "what_changes": "the face", "here": "(10-10)"}, {"series": "surface segregation, as the crystal changes (dopant: Si; its sublattice: cation sites; face: (10-10); cover: none)", "what_changes": "the crystal", "here": "GaN"}, {"series": "surface segregation, as the strain changes (dopant: Si; its sublattice: cation sites; crystal: GaN; face: (10-10); cover: none)", "what_changes": "the strain", "here": "none"}], "method": {"slab": "The slab has 10 atomic layers, and was built at the bulk's r²SCAN+rVV10 lattice constants. Its lowest two layers are held, as is the underside's ending of H. The top's reconstruction and cover were chosen, and weren't tested against others. The dopant was relaxed from the lattice's sites, and from those with four neighbours in the lattice also with one bond stretched. No other form, such as an interstitial, was searched for. For this record DFT relaxed all but the 48 held atoms of the slab's 176 (Ga₇₉SiN₈₀H₁₆), in a periodic cell of 12.71 by 10.35 Å at 90° (1.32 nm²) that is 27.5 Å high.", "dft": "Plane-wave PAW DFT in our DFT code, with a cutoff of 510 eV (around which the plane waves fade out), a 2×2 mesh of k-points shifted from Γ by 0.5 and 0.5 of a step, Gaussian smearing of 0.02 eV and a dipole correction. Structures were converged on r²SCAN+rVV10's own forces, to 0.03 eV/Å unless a doubt says otherwise, by our optimiser, in which a learned potential only chooses the next point. Each energy is then a single point with a search for lower electronic states, magnetic ones included. The values in HSE06-D3(BJ), rev-vdW-DF2, RPBE and ωB97M-V are such single points on r²SCAN+rVV10's structures, and not those methods' own minima or saddles. RPBE has no dispersion term, so can put a state that dispersion binds, as it does a large adsorbed molecule, far too high. The values on a finer k-mesh are single points on the same structures.", "search": "Each slab was relaxed by DFT from the built lattice, with no search for rebuilt forms, so a lower form may exist.", "warnings": "The optimiser's points go through the program's interface for dynamics, which can warn of a trajectory's energy whenever the search jumps to an unrelated structure. A real change of electronic state at a given structure shows against its single point, and is then listed as a doubt."}, "known_errors": ["This sort of step missed our check against measurements. Against 6 measured segregation enthalpies on Si(001) and Ge(001), r²SCAN+rVV10 was off by 0.29 eV on average (53% of their mean size), and too low in 4. On the same structures the error was 0.30 eV (53%) in HSE06-D3(BJ), 0.26 eV (47%) in rev-vdW-DF2, 0.28 eV (51%) in RPBE. Of 9 differences over 0.3 eV between those cases, r²SCAN+rVV10 had the right sign in 8, and was off by 0.39 eV (72%) on average. The references are all one laboratory's, from growth that may not have reached equilibrium, and no compound was checked.", "On our structures, mostly of non-metals, VASP's single points repeated 133 of r²SCAN+rVV10's barriers to 0.008 eV on average (1% of their mean size), and 159 reaction energies to 0.012 eV (1%). A finer k-mesh moved such values by under 0.01 eV on average (under 1%), and by 0.17 eV at most.", "Segregation energies can depend more on the k-mesh than that average, where the dopant gives a carrier. A dopant can also give its carrier to the surface's own states, and its energy then needn't have levelled off by the deep reference's layer.", "Energies are electronic ones, extrapolated to no smearing, with no zero-point, thermal or entropy terms and no spin–orbit coupling. They hold for this slab and coverage, and the slab's size wasn't varied for this case."], "doubts": ["Some of these results are doubtful; see the notes after them."], "values": [{"quantity": "segregation energy to the top atomic layer", "definition": "The neutral slab's energy with the Si atom there, less that with it in the sixth atomic layer, so it's negative where the shallower site is favoured. There is one Si atom to 132 Å² of the face, so neither state is the dilute bulk's. A state whose carrier was spread out was also relaxed from the structure and moments of one in which it's trapped.", "eV": {"r²SCAN+rVV10": -0.27, "HSE06-D3(BJ)": -0.28, "rev-vdW-DF2": -0.1, "RPBE": -0.13, "r²SCAN+rVV10 on a finer k-mesh": -0.26}, "agreement": "The slab's 3 methods with dispersion agree on the sign, and span 0.18 eV, or 67% of r²SCAN+rVV10's value. RPBE, without dispersion, has the same sign as r²SCAN+rVV10."}, {"quantity": "segregation energy to the second atomic layer", "definition": "As for the value before, at this site.", "eV": {"r²SCAN+rVV10": -1.18, "HSE06-D3(BJ)": -1.24, "rev-vdW-DF2": -1.07, "RPBE": -1.07, "r²SCAN+rVV10 on a finer k-mesh": -1.18}, "agreement": "The slab's 3 methods with dispersion agree on the sign, and span 0.17 eV, or 14% of r²SCAN+rVV10's value. RPBE, without dispersion, has the same sign as r²SCAN+rVV10."}, {"quantity": "segregation energy to the third atomic layer", "definition": "As for the value before, at this site.", "eV": {"r²SCAN+rVV10": -0.23, "HSE06-D3(BJ)": -0.27, "rev-vdW-DF2": -0.2, "RPBE": -0.23, "r²SCAN+rVV10 on a finer k-mesh": -0.22}, "agreement": "The slab's 3 methods with dispersion agree on the sign, and span 0.07 eV, or 30% of r²SCAN+rVV10's value. RPBE, without dispersion, has the same sign as r²SCAN+rVV10."}, {"quantity": "segregation energy to the fourth atomic layer", "definition": "As for the value before, at this site.", "eV": {"r²SCAN+rVV10": -0.34, "HSE06-D3(BJ)": -0.37, "rev-vdW-DF2": -0.3, "RPBE": -0.31, "r²SCAN+rVV10 on a finer k-mesh": -0.34}, "agreement": "The slab's 3 methods with dispersion agree on the sign, and span 0.07 eV, or 21% of r²SCAN+rVV10's value. RPBE, without dispersion, has the same sign as r²SCAN+rVV10."}], "states": {"about": "All of these are r²SCAN+rVV10's, unless a key names another method. An atom's number is its place in the cell, and a bonded neighbour is any atom within about 1.3 times the sum of the covalent radii, which at a saddle can be a mere contact. Atoms' moments are Hirshfeld's. A slab's gap and edges are those of the whole thin slab at its k-points, surface states and underside included, so they aren't the material's own. Those points omit Γ, so they can overstate even the slab's gap, and serve only to compare states. The dipole is the whole cell's, and is positive where its positive end is on top.", "each": [{"state": "Si in the top atomic layer", "formula": "Ga₇₉SiN₈₀H₁₆", "forms_relaxed_by_dft": 1, "bonded_neighbours_Å": {"Si2": "N6 1.69, N22 1.82, N23 1.82"}, "bader_charges_e": {"Si2": 2.33}, "moments_muB": {"cell": 1.0, "Si2": 0.58}, "gap_eV": {"r²SCAN+rVV10": 1.31, "HSE06-D3(BJ)": 1.94}, "band_edges_from_the_vacuum_eV": {"r²SCAN+rVV10": {"highest_filled": -4.72, "lowest_empty": -3.41}, "HSE06-D3(BJ)": {"highest_filled": -4.94, "lowest_empty": -3.01}}, "dipole_e_Å": 0.06, "positions_Å": "Si2 4.77 2.63 19.34; N6 4.77 4.31 19.20; N22 3.29 1.94 18.53; N23 6.24 1.94 18.53"}, {"state": "Si in the second atomic layer", "formula": "Ga₇₉SiN₈₀H₁₆", "forms_relaxed_by_dft": 2, "bonded_neighbours_Å": {"Si18": "N13 1.69, N14 1.73, N22 1.81, N46 1.82"}, "bader_charges_e": {"Si18": 3.16}, "moments_muB": {"cell": 1.0, "Ga9": 0.58}, "gap_eV": {"r²SCAN+rVV10": 1.01, "HSE06-D3(BJ)": 1.51}, "band_edges_from_the_vacuum_eV": {"r²SCAN+rVV10": {"highest_filled": -4.42, "lowest_empty": -3.41}, "HSE06-D3(BJ)": {"highest_filled": -4.51, "lowest_empty": -3.0}}, "dipole_e_Å": 0.05, "positions_Å": "N13 1.73 -0.62 19.17; N14 4.63 -0.62 19.17; Si18 3.16 -0.07 18.46; N22 3.19 1.74 18.45; N46 3.18 -0.60 16.72"}, {"state": "Si in the third atomic layer", "formula": "Ga₇₉SiN₈₀H₁₆", "forms_relaxed_by_dft": 2, "bonded_neighbours_Å": {"Si34": "N22 1.76, N38 1.77, N53 1.78, N54 1.79"}, "bader_charges_e": {"Si34": 3.14}, "moments_muB": {"cell": 1.0, "Ga1": 0.54}, "gap_eV": {"r²SCAN+rVV10": 0.92, "HSE06-D3(BJ)": 1.41}, "band_edges_from_the_vacuum_eV": {"r²SCAN+rVV10": {"highest_filled": -4.48, "lowest_empty": -3.56}, "HSE06-D3(BJ)": {"highest_filled": -4.57, "lowest_empty": -3.16}}, "dipole_e_Å": -0.14, "positions_Å": "N22 3.19 1.95 18.25; Si34 3.17 2.57 16.60; N38 3.18 4.34 16.60; N53 1.71 1.97 15.78; N54 4.64 1.97 15.77"}, {"state": "Si in the fourth atomic layer", "formula": "Ga₇₉SiN₈₀H₁₆", "forms_relaxed_by_dft": 2, "bonded_neighbours_Å": {"Si50": "N46 1.76, N47 1.76, N78 1.79, N54 1.80"}, "bader_charges_e": {"Si50": 3.14}, "moments_muB": {"cell": 1.0, "Ga10": 0.54}, "gap_eV": {"r²SCAN+rVV10": 0.73, "HSE06-D3(BJ)": 1.17}, "band_edges_from_the_vacuum_eV": {"r²SCAN+rVV10": {"highest_filled": -4.26, "lowest_empty": -3.53}, "HSE06-D3(BJ)": {"highest_filled": -4.3, "lowest_empty": -3.13}}, "dipole_e_Å": -0.18, "positions_Å": "N46 3.31 -0.61 16.53; N47 6.22 -0.61 16.53; Si50 4.77 -0.04 15.73; N54 4.77 1.76 15.71; N78 4.77 -0.61 14.03"}, {"state": "Si in the sixth atomic layer", "formula": "Ga₇₉SiN₈₀H₁₆", "forms_relaxed_by_dft": 3, "bonded_neighbours_Å": {"Si82": "N78 1.77, N77 1.77, N110 1.79, N86 1.79"}, "bader_charges_e": {"Si82": 3.14}, "moments_muB": {"cell": 1.0, "Ga10": 0.52}, "gap_eV": {"r²SCAN+rVV10": 0.59, "HSE06-D3(BJ)": 1.0}, "band_edges_from_the_vacuum_eV": {"r²SCAN+rVV10": {"highest_filled": -4.22, "lowest_empty": -3.63}, "HSE06-D3(BJ)": {"highest_filled": -4.24, "lowest_empty": -3.24}}, "dipole_e_Å": -0.46, "positions_Å": "N77 1.72 -0.61 13.79; N78 4.63 -0.62 13.80; Si82 3.18 -0.03 12.97; N86 3.18 1.76 12.96; N110 3.18 -0.61 11.28"}]}, "notes_on_the_results": {"doubts": ["In the deep reference an unpaired carrier is trapped on Ga10, 7.2 Å from the dopant. So that is no neutral dopant in the bulk, and each value depends on the reference's depth, through the two charges' attraction."]}, "run_times": ["r²SCAN+rVV10 relaxation in our DFT code, with the learned potential PET-MAD choosing the steps, 10 runs (176 atoms): 391 to 1,237 s each on 32 vCPUs (AMD EPYC, Intel Xeon).", "r²SCAN+rVV10 single point in our DFT code, with a search for lower electronic states, 10 runs (176 atoms): 170 to 349 s each on 32 vCPUs (AMD EPYC, Intel Xeon).", "rev-vdW-DF2 single point in our DFT code, with a search for lower electronic states, 5 runs (176 atoms): 149 to 286 s each on 32 vCPUs (AMD EPYC, Intel Xeon).", "RPBE single point in our DFT code, with a search for lower electronic states, 5 runs (176 atoms): 137 to 312 s each on 32 vCPUs (AMD EPYC, Intel Xeon).", "HSE06-D3(BJ) single point in our DFT code, with a search for lower electronic states, 5 runs (176 atoms): 32 to 34 s each on one H200.", "ωB97M-V single point in our DFT code, with a search for lower electronic states (176 atoms): 110 s on one H200.", "r²SCAN+rVV10 single point in our DFT code, with a search for lower electronic states, 5 runs (176 atoms): 358 to 1,987 s each on 60 vCPUs (AMD EPYC)."]}